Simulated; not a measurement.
{"formula": "PtVS2", "space_group": "R-3m", "property": "band gap", "method": {"name": "HSE06, without phonons or spin–orbit coupling", "program": "dft", "known_error": "In our tests HSE06 left no gap in two magnets that are measured to have one of about 1 eV or more."}, "notes": ["The calculation keeps the crystal's symmetry, so it could miss a gap that needs orbitals or charges to order, or atoms to pair.", "The remaining notes are on the crystal's structure and ground state.", "Without a U, r²SCAN can turn an insulating sulfide or selenide with moments into a metal, as r²SCAN did GaV₄S₈ in our tests, though most such metals had no gap in HSE06 either."], "caution": "The crystal's structure or ground state is in some doubt; see the notes after the results.", "values": {"band_gap_eV": 0.0, "sizes_of_the_largest_moments_within_atomic_spheres_μB": {"V": 1.32}}, "structure": {"cell": {"a": 3.112, "c": 22.448}, "sites": [["Pt", "3a", 0, 0, 0], ["V", "3b", 0, 0, 0.5], ["S", "6c", 0, 0, 0.1012]], "relaxed_in": "r²SCAN", "starting_structure": "a calculated one from the Alexandria database"}, "ground_state": {"method": "r²SCAN", "program": "dft", "energy_above_hull_meV_per_atom": 195, "band_gap_eV": 0.0, "band_gap_with_spin_orbit_eV": 0.0, "magnetic_order": "antiferromagnetic", "kind_of_order_is_decided_in_this_method": false}, "notes_on_the_results": {"notes": ["The remaining notes are on the crystal's structure and ground state.", "The magnetic order is undecided, since the lowest states are too close to rank with confidence. DFT often gives a metal weak moments that the real one lacks, so this one's may not be real."]}, "run_times": {"this_property": ["HSE06 single point with band energies, 2 runs (8 atoms, 120 k-points, bands at 10 k-points, spin-polarised): 71 s to 1.9 min each on 16 vCPUs (Intel Xeon).", "PBEsol+U single point, 4 runs (8 atoms, 30 k-points, spin-polarised): 6 to 8 s each on 4 vCPUs (Intel Xeon), summing to 28 s.", "PBEsol+U search for the lowest filling of the orbitals (8 atoms, 30 k-points, spin-polarised, light settings): 84 s on 4 vCPUs (Intel Xeon).", "PBEsol+U single point (8 atoms, 30 k-points, spin-polarised): 7 s on 4 vCPUs (Intel Xeon).", "Together these used 58 vCPU-minutes."]}}